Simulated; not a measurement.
{"formula": "Ca3ZnO4", "space_group": "Pmn2_1", "property": "Bader charges", "method": {"name": "r²SCAN, with Bader's analysis of the density", "program": "our DFT code", "known_error": "In our tests on over 100 crystals, our DFT code's and VASP's mean charges of an element differed by 0.01 e in the median, and by about 0.3 e at most, in perchlorates, where our DFT code's match a calculation with all the electrons."}, "notes": ["A Bader charge is not an oxidation state: in a salt it's usually smaller, and in an alloy it also counts how the atoms share the space.", "Our own script averages the atoms' charges, and gives any maximum of the density on a bond between two like atoms of a non-metal or metalloid to those atoms.", "The remaining notes are on the crystal's structure and ground state.", "The gap in r²SCAN is typically 20 to 30% too narrow, by our tests."], "caution": "The crystal's structure or ground state is in some doubt; see the notes after the results.", "values": {"mean_charges_e": {"Ca": 1.53, "Zn": 1.23, "O": -1.45}, "mean_basin_volumes_Å3": {"Ca": 12.7, "Zn": 11.6, "O": 17.7}}, "structure": {"cell": {"a": 7.629, "b": 6.614, "c": 4.788}, "sites": [["Ca", "2a", 0, 0.145, 0], ["Ca", "4b", 0.2483, 0.3285, 0.5002], ["Zn", "2a", 0, 0.8238, 0.4704], ["O", "2a", 0, 0.1318, 0.5076], ["O", "2a", 0, 0.819, 0.0384], ["O", "4b", 0.2354, 0.6782, 0.5083]], "relaxed_in": "r²SCAN", "starting_structure": "a calculated one from the Alexandria database"}, "ground_state": {"method": "r²SCAN", "program": "our DFT code", "energy_above_hull_meV_per_atom": 122, "magnetic_order": "none"}, "notes_on_the_results": {"notes": ["The remaining notes are on the crystal's structure and ground state.", "Another structure of this formula, one built by analogy with a form of Ca₃CdO₄, in space group Cmmm, lies 36 meV per atom below the crystal."]}, "run_times": {"this_property": ["Our DFT code, r²SCAN single point with Bader charges (16 atoms, 160 k-points): 30 s on 4 vCPUs (AMD EPYC)."]}}